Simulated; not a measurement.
{"formula": "Ti3AuN", "space_group": "Cmcm", "property": "orbital make-up of the electronic states", "method": {"name": "r²SCAN, with Löwdin's projections of the states", "program": "our DFT code", "known_error": "In our tests on 61 crystals, our DFT code and VASP agreed within 0.05 eV on a centre and 1 point on a share nine times in ten, but another choice of orbitals often changes a share by 10 to 60% of itself, and typically moves a centre by 0.1 eV, or by 0.3 for an early metal's d and 0.7 for a metal's p."}, "notes": ["Our DFT code projects the states on free atoms' orbitals, made orthogonal by Löwdin's method, and our own script averages over energy, so counts and shares are approximate.", "A shell's centre is the mean energy of the middle 80% of its filled states, over all its element's atoms, and its marks are the means around their 10% and 90% points. Its count includes its share of the bonds, so a formally empty shell has one too.", "What a shell has below the lowest energy that is counted, as in the 2s bands of N, O and F, is left out, so its count can be short.", "Energies are from the Fermi level, and states are counted down to −12 eV. A shell may have gaps between its marks, so its centre is a mean and needn't be a level. Weight in a distant band can pull a mark far out, and the centre too.", "Densities of states are of both spins, and are converged to about 5%, except beside narrow peaks and in dips. Those at the Fermi level are averaged over about 0.1 eV, so beside a steep edge they take in its tail.", "The rest of the states lies in shells that aren't named, such as most elements' outer s, or in no orbital, as between the atoms. Most metals' empty p shells aren't projected on, so their neighbours' counts and shares take in part of that weight.", "These states are calculated without spin–orbit coupling, which would split Au 5d."], "values": {"filled_shells": {"Ti 3d": {"electrons_per_atom": 2.8, "centre_eV": -2.08, "lower_mark_eV": -5.8, "upper_mark_eV": -0.3}, "Au 5d": {"electrons_per_atom": 9.5, "centre_eV": -5.48, "lower_mark_eV": -6.2, "upper_mark_eV": -4.3}, "N 2p": {"electrons_per_atom": 4.2, "centre_eV": -5.32, "lower_mark_eV": -6.5, "upper_mark_eV": -4.1}}, "states_at_the_fermi_level_per_eV_per_atom": 0.7, "mean_states_per_eV_per_atom_in_ranges_from_the_fermi_level": {"−1.5 to 0 eV": 0.79, "−0.3 to 0 eV": 0.71, "0 to 0.3 eV": 0.67, "0 to 1.5 eV": 0.83}, "shares_at_the_fermi_level_percent": {"Ti 3d": 84, "Au 5d": 5, "N 2p": 1, "the rest": 10}, "states_at_the_fermi_level_per_eV_per_atom_of_its_element": {"Ti 3d": 0.98, "Au 5d": 0.17, "N 2p": 0.041}}, "structure": {"cell": {"a": 3.084, "b": 10.938, "c": 8.362}, "sites": [["Ti", "4c", 0, 0.0377, 0.25], ["Ti", "8f", 0, 0.3785, 0.0444], ["Au", "4c", 0, 0.7476, 0.25], ["N", "4a", 0, 0, 0]], "relaxed_in": "r²SCAN", "starting_structure": "a calculated one from the Alexandria database"}, "ground_state": {"method": "r²SCAN", "program": "our DFT code", "energy_above_hull_meV_per_atom": 39, "magnetic_order": "none"}, "notes_on_the_results": {"notes": ["Within 1.5 eV of the Fermi level the density of states, per eV and atom and averaged over about 0.1 eV, is highest (1.13) at +1.40 eV. Within 1.5 eV of the Fermi level it is lowest (0.60) at −0.45 eV.", "The remaining notes are on the crystal's structure and ground state.", "The crystal lies 39 meV per atom above another structure of this formula, one from Alexandria in space group Pm-3m."]}, "run_times": {"this_property": ["Our DFT code, r²SCAN single point with density of states (10 atoms, 720 k-points, 3,872-point k-mesh for the density of states): 29 s on 16 vCPUs (AMD EPYC)."]}}